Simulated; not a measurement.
{"formula": "Cs2In6Ge3Te14", "space_group": "P-3m1", "property": "refractive index and optical absorption", "method": {"name": "r²SCAN+rVV10 by independent particles, moved to HSE06's gap, without excitons, local fields, phonons or spin–orbit coupling", "program": "dft", "known_error": "In our tests on 54 crystals with direct gaps over 1.2 eV, it missed the refractive index measured below the gap by 3% on average, while Abbe numbers were about a quarter too high, and absorption near the edge was often only half the measured."}, "notes": ["If p, d or f levels of Te form a band edge, spin–orbit coupling mixes them, which can brighten a weak or forbidden transition, though not one that parity forbids, and can shrink the spread between polarisations.", "The onsets share the error of HSE06's gap. In our tests on 150 semiconductors to which it gave 1 to 4 eV, HSE06 missed the measured gap by 0.3 eV on average, and was up to about 1 eV too narrow in ionic ones.", "Coordinates of k are in the reciprocal axes of the conventional cell.", "The remaining notes are on the crystal's structure and ground state.", "Without spin–orbit coupling, a narrow gap in r²SCAN+rVV10 of a compound of Sb, Te, Hg or Tl can be too wide as well as too narrow."], "caution": "Some of these results are doubtful; see the notes after them.", "structure": {"cell": {"a": 8.583, "c": 14.754}, "sites": [["Cs", "2d", "1/3", "2/3", 0.3569], ["In", "6i", 0.1615, 0.8385, 0.806], ["Ge", "1a", 0, 0, 0], ["Ge", "2c", 0, 0, 0.4174], ["Te", "2d", "1/3", "2/3", 0.8854], ["Te", "6i", 0.1709, 0.8291, 0.6179], ["Te", "6i", 0.1747, 0.8253, 0.1123]], "relaxed_in": "r²SCAN+rVV10", "starting_structure": "a measured one from the Crystallography Open Database"}, "values": {"refractive_index_at_long_wavelengths": 2.79, "electronic_permittivity": 7.76, "refractive_index_at_589_nm": 3.26, "refractive_index_at_589_nm_by_polarisation": {"across c": 3.29, "along c": 3.21}, "birefringence_at_long_wavelengths": 0.038, "birefringence_at_589_nm": 0.077, "abbe_number": null, "onset_of_direct_absorption_at_1_per_μm_eV": 1.92, "onset_above_band_gap_eV": 0.78, "onset_of_direct_absorption_at_10_per_μm_eV": 2.58, "direct_absorption_at_589_nm_per_μm": 2.9, "efficiency_of_an_ideal_solar_cell_0.5_μm_thick_by_direct_absorption_percent": 15.5}, "ground_state": {"method": "r²SCAN+rVV10", "program": "dft", "energy_above_hull_meV_per_atom": 0, "magnetic_order": "none"}, "notes_on_the_results": {"notes": ["Every transition is moved up by 0.47 eV, which makes the least direct gap 1.42 eV, as in HSE06. The band gap in HSE06 is 1.14 eV, and without phonons nothing is absorbed between the two.", "The transition across r²SCAN+rVV10's least direct gap, at a point near k = (0, 0, 0.13), is forbidden or nearly so: its Kane energy 2|p|²/m is under 0.01 eV. The first transition at that point whose mean Kane energy is 1 eV or more lies 0.60 eV higher.", "Direct absorption that is under 1 per μm, but can still matter in a thick piece, begins at the least direct gap of 1.42 eV.", "Some polarisation reaches 1 per μm at 1.68 eV, and at 1.94 eV all of them do, a spread of 0.27 eV. By axis, it is first reached at 1.68 eV across c and 1.94 eV along c. In between, the strongest absorption falls back to 1.2 per μm, at 1.93 eV.", "Up to 8 eV, the mean ε₂, smoothed by 0.1 eV, has a peak of 13 at 4.1 eV.", "Light of 589 nm lies above the direct gap, so the index there is the real part of a complex one, which we haven't tested and which can change fast with the wavelength. The mean index rises by 0.3513 from 656 to 486 nm, for an Abbe number of 6.4, which doesn't count, since the crystal absorbs at or near those wavelengths.", "Sunlight (AM1.5G) offers 42.7 mA/cm² above the band gap of 1.14 eV, of which a film 500 nm thick on a mirror, with no reflection at its front, absorbs 20.3 by direct transitions. With only the radiative loss of a perfect absorber with that gap, a film's efficiency would be 15.5%.", "Spin–orbit coupling, which is left out, narrows the least direct gap by 0.16 eV, and may move the onsets by as much. The absorption at 589 nm could then be much stronger."]}, "run_times": {"this_property": ["HSE06 single point with band energies (25 atoms, 9 k-points, bands at 6 k-points): 65 s on 32 vCPUs (AMD EPYC).", "r²SCAN+rVV10 single point with independent-particle optics (25 atoms, 48 k-points, 339 bands, k·p interpolation between the k-points): 66 s on 16 vCPUs (AMD EPYC).", "r²SCAN+rVV10 single point with independent-particle optics (25 atoms, 48 k-points, 1 k-point for the optics, 43 empty bands): 45 s on 16 vCPUs (AMD EPYC).", "Together these used 64 vCPU-minutes."]}}